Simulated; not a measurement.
{"formula": "Al2SbAs", "space_group": "P-4m2", "property": "surface energy and band edges", "of": {"face": "(1 0 0)", "terminations": ["AlSb, with AlAs at 2.09 Å beneath it as cut", "AlAs, with AlSb at 2.09 Å beneath it as cut"]}, "method": {"name": "r²SCAN+rVV10 on a slab, with HSE06 for the band edges that are marked so", "program": "dft", "known_error": "In our tests on ten faces, ionisation energies were on average 0.4 eV off in HSE06 and 0.8 in r²SCAN, and up to 1.1 and 1.7 too low (MgO), and seven faces' affinities 0.3 and 0.4 eV off on average, and up to 0.9 and 1.2; the surface energy is untested."}, "notes": ["The cut breaks 4.0 Al–As (2.50 Å) and 4.0 Al–Sb (2.63 Å) bonds per nm², for the two new faces together.", "The slab's two sides differ, so its energy and stress are their means, and any pair of numbers is in the order of the terminations.", "The slab is bare and stoichiometric. A learned potential (PET-OMat) chose its cut and starting positions, from which r²SCAN+rVV10 relaxed it, with its middle held. A reconstruction may have been missed.", "The remaining notes are on the crystal's structure and ground state.", "Without spin–orbit coupling, a narrow gap in r²SCAN+rVV10 of a compound of Sb, Te, Hg or Tl can be too wide as well as too narrow.", "With spin–orbit coupling a gap in r²SCAN+rVV10 is usually too narrow, so it needn't be nearer the real one than the gap without."], "structure": {"cell": {"a": 4.177, "c": 5.92}, "sites": [["Al", "2g", 0, 0.5, 0.2692], ["Sb", "1a", 0, 0, 0], ["As", "1c", 0.5, 0.5, 0.5]], "relaxed_in": "r²SCAN+rVV10", "starting_structure": "an ordered model of a disordered alloy, made by putting other elements into a structure from the Materials Project or the Crystallography Open Database and relaxing it with the learned potential PET-OMat", "slab": {"atoms": 24, "thickness_A": 25.1, "surface_cell": {"a": 4.18, "b": 5.92, "gamma": 90.0}}}, "values": {"mean_surface_energy_J_per_m2": 0.81, "ionisation_energy_eV": [5.27, 5.09], "electron_affinity_eV": [4.24, 4.06], "ionisation_energy_hse06_eV": [5.43, 5.24], "electron_affinity_hse06_eV": [4.1, 3.91], "mean_tensile_surface_stress_averaged_over_directions_N_per_m": 0.6, "outer_atoms_move_out_from_slab_middle_A": [{"Al": -0.61, "Sb": 0.35}, {"Al": -0.42, "As": 0.11}]}, "ground_state": {"method": "r²SCAN+rVV10", "program": "dft", "energy_above_hull_meV_per_atom": 37, "magnetic_order": "none"}, "notes_on_the_results": {"notes": ["The values leave out spin–orbit coupling, which takes the crystal's gap from 1.03 to 0.86 eV, and can move both band edges."]}, "run_times": {"this_property": ["The learned potential PET-OMat, first guess at the structure, which DFT may not use (4 atoms): 8 s on 4 vCPUs (Intel Xeon).", "The learned potential PET-OMat, screening and relaxations of candidate slabs, 3 runs (at most 128 atoms): from 27 s (1 face) to 2.4 min (12 faces) on 16 vCPUs (Intel Xeon), summing to 3.4 min.", "r²SCAN+rVV10 relaxation in a fixed cell, 6 runs (cell with vacuum): from 11 s (16 atoms, 12 k-points, 4 steps) to 29 s (40 atoms, 12 k-points, 4 steps) on 16 vCPUs, summing to 2.0 min.", "r²SCAN+rVV10 single point, 13 runs: from 8 s (8 atoms, 1,100 k-points) to 56 s (32 atoms, 100 k-points, cell with vacuum) on 16 vCPUs (AMD EPYC), summing to 3.9 min.", "r²SCAN+rVV10 single point, 9 runs: from 5 s (4 atoms, 120 k-points) to 29 s (28 atoms, 6 k-points, cell with vacuum) on 4 vCPUs (AMD EPYC), summing to 1.8 min.", "r²SCAN+rVV10 single point with band energies, 3 runs (cell with vacuum): from 32 s (32 atoms, 25 k-points, bands at 24 k-points) to 52 s (40 atoms, 20 k-points, bands at 22 k-points) on 16 vCPUs (AMD EPYC), summing to 1.9 min.", "r²SCAN+rVV10 single point with band energies, 2 runs (4 atoms, bands at 1 k-point): 5 s (64 k-points) and 6 s (245 k-points) on 4 vCPUs (AMD EPYC).", "HSE06 single point with band energies (4 atoms, 245 k-points, bands at 4 k-points): 14 s on 16 vCPUs (AMD EPYC).", "HSE06 single point, 3 runs (cell with vacuum): from 3.8 min (16 atoms, 12 k-points) to 9.3 min (28 atoms, 6 k-points) on 16 vCPUs (AMD EPYC), summing to 17 min.", "Together these used 7.8 vCPU-hours.", "These runs were for 4 cuts of its faces together."]}}